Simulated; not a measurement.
{"kind": "a ferroelectric domain wall's energy and its barrier to moving", "material": "ZnS", "phase": "wurtzite (P6₃mc), whose non-polar parent has flat hexagonal layers. That phase is assumed, and needn't be the stable one, nor switch in practice", "condition": "a bulk crystal strained across its polar axis, by +4% in both directions, with c relaxed, as in a film", "wall": "180° wall on (21-30), an IDB* with a kink every 2½ cells, whose step moves those kinks", "method": "Plane-wave PAW DFT at 0 K, with no applied field and no zero-point energy, in our DFT code, whose builds are named with the runs below. The main method is r²SCAN+rVV10, on whose forces the structures were relaxed. The periodic cell has 108 sites and two walls, and is 35 Å long. Its first two vectors are the single domain's, and its third was free, under that domain's own stress, so that the energies are enthalpies. The two domains were joined at a plane and relaxed, from 3 starts. The learned potential PET-MAD then relaxed 15 shaken or shifted copies of one wall, and DFT tried 1 of the other forms that it found. The step is a climbing elastic band of 7 images, on which one wall moves by 1.29 Å to its next like place, everywhere at once. PET-MAD relaxed 4 starting paths, and DFT 2 of them, with steps that the potential proposed. All that was done again in r²SCAN and PBEsol, each from its own relaxed crystal. The values in LDA and HSE06 are single points on the main method's structures, stretched to each one's own lattice, which tend to agree better than separate relaxations would. Our DFT code's energies are on a 3×2×1 k-mesh through Γ, where the relaxations had it shifted, at a cutoff of 360 eV (300 in HSE06). Its search for lower electronic states was on for each of those points, which were closed shells, without spin. A real wall moves far more easily, by small nuclei and with the help of heat.", "numerical_checks": "In a few early wurtzites and PbTiO₃, VASP's wall energies and barriers on the same structures lay within 3% of these. In 19 walls a search three times as wide changed no energy by over 0.1%, and lowered no barrier by over 3.4 mJ/m² (7%). In short cells of 17 wurtzites and PbTiO₃ the RPA's wall energies lay 3 to 14% over r²SCAN's, and its barriers within 9%. In AgI, CuI and CuBr its energies were 25 to 290% higher, and its barriers up to 41%. In nine fluorites its energies lay within 3%, but for the Pbca wall's, which were about 10 mJ/m² (35 to 71%) lower, and its barriers were up to 54% higher. In longer cells GaN's values moved by under 1%, and the energy and barrier of PbTiO₃'s 90° wall by 1.5 and 11%.", "series": ["The 180° wall on (21-30), an IDB* with a kink every 2½ cells, whose step moves those kinks, in bulk ZnS that is strained across its polar axis, changing the biaxial strain"], "lab_check": "No measured barrier or binding energy was found, nor any directly measured wall energy, so those are unchecked. The main method met five of six marks on walls' structure and gap, which were set beforehand. At GaN's (10-10) wall one domain's Ga layers lie 7.5 pm along c from the other's N layers, against a measured 8 ± 1 (7% less), and the wall expands by 4.7 pm, against 0 ± 4, which is the miss (1.7% of the planes' spacing; Labat et al., doi:10.1021/acsnano.5b03857). That plane is lower than (11-20), as is seen. The gap there is unchanged within 0.4%, where luminescence suggests a fall of 0.55% (arXiv:1607.04036). That met its mark only barely, so small changes of a gap shouldn't be trusted. In GaN with 31% Sc, the steps between facing columns are 2% larger for the metals, and 15% smaller for N, than those imaged in a film that its authors modelled at that share (arXiv:2312.08645).", "wall_energy_mJ_per_m2": {"r²SCAN+rVV10": 136.6, "r²SCAN": 123.6, "PBEsol": 123.9, "LDA": 143.3, "HSE06": 110.0}, "barrier_to_one_step_mJ_per_m2": {"r²SCAN+rVV10": 69.0, "r²SCAN": 69.3, "PBEsol": 70.6, "LDA": 75.7, "HSE06": 67.7}, "agreement": "The methods agree on the sign of the wall's energy, and span 23% of the largest value. The methods agree on the sign of the barrier, and span 11% of the largest value.", "frame": "The wall lies in the xy plane, with the domain A above it and B below, and a step moves it upwards, so that B grows. From the non-polar parent, A's cations are shifted against its anions towards +x, and B's towards −x, and at a 90° wall both towards +z as well. A row is a line of atoms along x.", "in_r²SCAN+rVV10": {"single_domain": {"lattice_Å": {"a": 3.943, "c": 6.08}, "tensile_stress_GPa": {"a": 5.7, "c": 0.0}, "change_of_polarisation_as_the_wall_passes_by_Berry_phases_µC_per_cm2": 116.5}, "expansion_across_the_wall_pm": 9, "offset_of_A's_cation_lattice_from_B's_along_x_and_y_pm": [97, 0], "rows_across_the_wall": {"columns": "element, height above the wall (Å), shift along x (Å) from the middle of its three anions in the basal plane and the two along c", "rows": ["Zn -8.2 -0.698", "Zn -7.3 -0.698", "Zn -6.9 -0.698", "Zn -6.0 -0.697", "Zn -5.6 -0.701", "Zn -4.7 -0.699", "Zn -4.3 -0.702", "Zn -3.4 -0.692", "Zn -3.0 -0.696", "Zn -2.2 -0.685", "Zn -1.7 -0.613", "Zn -0.9 -0.601", "Zn -0.4 -0.606", "Zn 0.4 0.606", "Zn 0.9 0.601", "Zn 1.7 0.613", "Zn 2.2 0.685", "Zn 3.0 0.696", "Zn 3.4 0.692", "Zn 4.3 0.702", "Zn 4.7 0.699", "Zn 5.6 0.701", "Zn 6.0 0.697", "Zn 6.9 0.698", "Zn 7.3 0.698", "Zn 8.2 0.698", "Zn 8.6 0.698"]}, "bonds_and_charges": {"about": "An ion's neighbours are the counter-ions within 1.27 times the mean of its three shortest bonds.", "in_a_domain": {"Zn": {"ions_by_number_of_neighbours": {"4": 2}, "shortest_mean_longest_bond_Å": [2.342, 2.371, 2.382], "least_and_most_Bader_charge": [0.98, 0.98]}, "S": {"least_and_most_Bader_charge": [-0.98, -0.98]}}, "within_2.9_Å_of_the_wall": {"Zn": {"ions_by_number_of_neighbours": {"4": 8}, "shortest_mean_longest_bond_Å": [2.343, 2.374, 2.425], "least_and_most_Bader_charge": [0.98, 0.98]}, "S": {"least_and_most_Bader_charge": [-0.99, -0.98]}}, "the_same_at_the_top_of_the_step": {"Zn": {"ions_by_number_of_neighbours": {"4": 9}, "shortest_mean_longest_bond_Å": [2.328, 2.384, 2.934], "least_and_most_Bader_charge": [0.98, 1.0]}, "S": {"least_and_most_Bader_charge": [-1.03, -0.97]}}}, "step": {"wall's_area_in_the_cell_Å2": 63.4, "images'_energies_meV": [0, 135, 273, 237, 183, 237, 273, 135, 0], "share_of_the_step's_dipole_by_formal_charges": [0.0, 0.12, 0.31, 0.4, 0.5, 0.6, 0.7, 0.88, 1.0], "furthest_move": "Zn, by 0.97 Å", "order": "The cell's 2 moving rows go one after another.", "field_that_would_tilt_every_image_below_the_start_to_first_order_MV_per_cm": 18.0}}, "in_r²SCAN": {"lattice_Å": {"a": 3.959, "c": 6.106}, "tensile_stress_GPa": {"a": 5.6, "c": 0.0}, "change_of_polarisation_as_the_wall_passes_by_Berry_phases_µC_per_cm2": 116.1}, "in_PBEsol": {"lattice_Å": {"a": 3.933, "c": 6.061}, "tensile_stress_GPa": {"a": 5.5, "c": 0.0}, "change_of_polarisation_as_the_wall_passes_by_Berry_phases_µC_per_cm2": 117.5}, "band_edges": {"about": "On the k-mesh, with the potentials lined up in the middles of the domains.", "r²SCAN+rVV10": {"gap_of_a_single_domain_eV": 2.468, "gap_of_the_cell_with_walls_eV": 2.454, "shifts_of_its_valence_and_conduction_edges_eV": [0.02, 0.01]}, "HSE06": {"gap_of_a_single_domain_eV": 3.008, "gap_of_the_cell_with_walls_eV": 2.992, "shifts_of_its_valence_and_conduction_edges_eV": [0.02, 0.01]}}, "structure_in_r²SCAN+rVV10": {"about": "The atoms within 5.5 Å of the plane where the domains were joined, in Å.", "cell": [[6.08, 0.0, 0.0], [0.0, 10.432, 0.0], [0.0, 3.732, 35.025]], "atoms": ["Zn -0.414 6.713 -4.776", "S 3.324 6.700 -4.776", "Zn 2.623 8.934 -4.353", "S 0.283 8.945 -4.336", "Zn -0.410 2.986 -3.473", "S 3.329 2.981 -3.495", "Zn 2.627 5.209 -3.050", "S 0.287 5.222 -3.055", "Zn -0.406 9.701 -2.173", "S 3.331 9.675 -2.203", "Zn 2.623 1.463 -1.828", "S 0.262 1.498 -1.757", "Zn -0.409 6.019 -0.937", "S 3.307 5.952 -0.905", "Zn 2.628 8.167 -0.517", "S 0.266 8.217 -0.455", "Zn 0.555 2.264 0.520", "S 2.917 2.214 0.459", "Zn 3.592 4.413 0.940", "S -0.124 4.479 0.908", "Zn 0.559 8.968 1.831", "S 2.920 8.933 1.760", "Zn 3.589 0.730 2.176", "S -0.148 0.756 2.206", "Zn 0.556 5.223 3.053", "S 2.896 5.210 3.058", "Zn 3.593 7.445 3.477", "S -0.146 7.451 3.498", "Zn 0.560 1.498 4.357", "S 2.900 1.486 4.339", "Zn 3.597 3.719 4.779", "S -0.141 3.732 4.779"]}, "run_times": ["r²SCAN+rVV10 relaxation of the unit cell in our DFT code, with starts or steps proposed by the learned potential PET-MAD, and its Berry phases, 2 runs (4 atoms): 22 to 28 s each on 8 vCPUs (AMD EPYC).", "r²SCAN+rVV10 relaxations and elastic bands of a clean wall in our DFT code, with starts or steps proposed by the learned potential PET-MAD (108 atoms): 1,153 s on 16 vCPUs (AMD EPYC).", "r²SCAN+rVV10 single points in our DFT code, with a search for lower electronic states (108 atoms): 56 s on 16 vCPUs (AMD EPYC).", "LDA relaxation of the unit cell in our DFT code, with starts or steps proposed by the learned potential PET-MAD, and its Berry phases, 2 runs (4 atoms): 22 to 40 s each on 8 vCPUs (AMD EPYC).", "LDA single points in our DFT code, with a search for lower electronic states (108 atoms): 37 s on 16 vCPUs (AMD EPYC).", "HSE06 relaxation of the unit cell in our DFT code, with starts or steps proposed by the learned potential PET-MAD, 2 runs (4 atoms): 25 to 41 s each on 8 vCPUs (AMD EPYC).", "HSE06 single points in our DFT code, with a search for lower electronic states (108 atoms): 28 s on one H200.", "r²SCAN relaxation of the unit cell in our DFT code, with starts or steps proposed by the learned potential PET-MAD, and its Berry phases, 2 runs (4 atoms): 22 to 24 s each on 8 vCPUs (AMD EPYC).", "r²SCAN relaxations and elastic bands of a clean wall in our DFT code, with starts or steps proposed by the learned potential PET-MAD (108 atoms): 703 s on 16 vCPUs (AMD EPYC).", "r²SCAN single points in our DFT code, with a search for lower electronic states (108 atoms): 39 s on 16 vCPUs (AMD EPYC).", "PBEsol relaxation of the unit cell in our DFT code, with starts or steps proposed by the learned potential PET-MAD, and its Berry phases, 2 runs (4 atoms): 19 to 31 s each on 8 vCPUs (AMD EPYC).", "PBEsol relaxations and elastic bands of a clean wall in our DFT code, with starts or steps proposed by the learned potential PET-MAD (108 atoms): 673 s on 16 vCPUs (AMD EPYC).", "PBEsol single points in our DFT code, with a search for lower electronic states (108 atoms): 50 s on 16 vCPUs (AMD EPYC)."]}